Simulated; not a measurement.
{"fragment": "Ru(CH3C(O)CHC(CH2)O)(acac)2", "formula": "RuC15H20O6", "abbreviations": {"acac": "acetylacetonate, C5H7O2"}, "face": "RuAl(110)", "about": "Part of a network of reactions for the thermal atomic layer deposition of RuAl on itself. The slab was cut from the crystal at rev-vdW-DF2's lattice (a = 2.993 Å), and is 6.3 Å thick, with its lowest 50% of atoms held and Al and Ru outermost. In rev-vdW-DF2 its surface energy is 42% above that of the lowest face that was tried, (100), at chemical potentials midway between those of the film's equilibria with its two neighbouring solids. In rev-vdW-DF2's tests of this slab with Cl, CO and an adatom, a finer k-mesh than the energies' moved an energy of adsorption by up to 0.007 eV (0.4%), a wider cell (where the site was the same) by 0.01 eV (0.6%), and more held layers by 0.05 eV (2.7%), where the percentages are of those energies' mean size. The clean slab has no moment in rev-vdW-DF2, but r²SCAN+rVV10 has a magnetic state that is 1 meV an atom lower, which isn't used.", "method": "Plane-wave PAW DFT. rev-vdW-DF2 made the structures and vibrations, from starts that learned potentials proposed, and r²SCAN+rVV10, optB88-vdW and RPBE are single points on those structures. optB88-vdW is close kin to rev-vdW-DF2, so their agreement shows little, and RPBE has no dispersion, so it binds large fragments too weakly. A star marks what is adsorbed. Each fragment is alone in its cell on a clean face, where a film that grows is crowded and rough. Energies are electronic, with no zero-point energy unless they say so. The slab is Al56Ru56, with its lowest 56 atoms held, in a cell of 1.77 nm² by 27.5 Å, with a dipole correction. Its k-mesh is 2×2 shifted for structures and 3×3 shifted for energies, which are extrapolated from a Gaussian smearing of 0.2 eV. Each energy had a search for lower electronic states. rev-vdW-DF2's also tested for a magnet, and the other methods have spin only where it found one. Free molecules and solids were relaxed in rev-vdW-DF2 too, in cells and meshes of their own, and each method has one cutoff for them and the slab. Atoms count as bonded within 1.22 times the sum of their covalent radii plus 0.1 Å, and hollows of different stacking aren't told apart. Wavenumbers are with the slab held still, so by the reduced mass the stretch of a bond to one of its atoms is too low, by up to about half where that atom is much the lighter.", "search": "The learned potential PET-MAD relaxed 112 starts, which were made by docking it at random sites. It then tried 96 changes to the lowest. Another learned potential relaxed 144 more starts. DFT relaxed 5 of the proposed structures. Its state came from none of those searches' starts, but from a second search or a saddle's descent.", "known_errors": ["Against 9 binding energies of H, O and small molecules on Ru, Rh and Ir, derived from measurements, the mean absolute error was 0.33 eV (29% of the mean size) in rev-vdW-DF2, 0.49 (43%) in r²SCAN+rVV10, 0.33 (29%) in optB88-vdW and 0.29 (25%) in RPBE. In rev-vdW-DF2, all of them were too strong. RPBE's error is mostly that of NH₃ and two alkanes, which it binds too weakly or not at all. In rev-vdW-DF2, 7 differences between them of over 0.2 eV (0.61 on average) were 25% off, and 100% had the right sign. So rev-vdW-DF2 missed our pass mark (0.2 eV and 25%, with differences under 50% off and 85% right in sign). Trends between faces are barely tested. No measured case had a halogen, a precursor or a large ligand, or was on Mo or a compound.", "In all 26 whole reactions that were checked against tabulated enthalpies (of metal halides, carbonyls and RuO₄), all four methods put the way from the gaseous precursor to the film too far uphill, by a mean 1.6 to 1.9 eV a molecule (47% to 57% of the mean size). Their spread doesn't show this error, and how it's shared among the steps is unknown.", "A random 75 early fragments were searched again, about three times as hard and from another seed. In rev-vdW-DF2 that found a state over 0.1 eV lower (3% of a mean formation energy) in 6 of them, by at most 0.8 eV. The larger ones among them had had about 50 to 65 starts on PET-MAD, where later ones have 112."], "first_starts_that_became_something_else_on_PET-MAD": {"Ru(CH3C(O)CHC(CH2)O)(acac)* + acac*": 5, "Ru(CH3C(O)CHC(CH2)O)(CH3C(O)CC(CH3)O)(acac)* + H*": 2, "Ru(CH3C(O)CHC(CH2)O)2(acac)* + H*": 2, "Ru(CH3C(O)CHC(CH)O)(acac)2* + H*": 2, "others": 6}, "formation_energy_eV": {"reaction": "Ru(solid) + 15 CH4(g) + 6 H2O(g) → Ru(CH3C(O)CHC(CH2)O)(acac)2* + 26 H2(g)", "rev-vdW-DF2": 13.11, "r²SCAN+rVV10": 14.5, "optB88-vdW": 12.66, "RPBE": 20.93, "range": "8.27 eV, 54% of their mean size (1.84 eV without RPBE)", "signs": "agree"}, "in_rev-vdW-DF2": {"bonded": "Ru to 2 Al and 1 Ru; C to 1 Ru (×7); C to 1 Al and 1 Ru (×2); O to 1 Al (×2); O to 1 Al and 1 Ru (×2)", "bonds_to_the_slab_Å": {"Ru1–Ru(s)": [2.37], "Ru1–Al(s)": [2.96, 2.96], "C2–Ru(s)": [2.21], "C5–Ru(s)": [2.28], "C5–Al(s)": [2.49], "O6–Al(s)": [1.86], "C7–Al(s)": [2.28], "C7–Ru(s)": [2.35], "C9–Ru(s)": [2.27], "C21–Ru(s)": [2.26], "C23–Ru(s)": [2.23], "O28–Al(s)": [2.02], "C33–Ru(s)": [2.15], "O34–Al(s)": [1.9], "O34–Ru(s)": [2.25], "C35–Ru(s)": [2.25], "C37–Ru(s)": [2.1], "O42–Al(s)": [1.95], "O42–Ru(s)": [2.27]}, "own_bonds_Å": {"C2–C5": 1.42, "C5–O6": 1.38, "C5–C7": 1.51, "C7–C9": 1.46, "C9–C10": 1.51, "Ru1–O14": 2.01, "C9–O14": 1.33, "C15–C19": 1.5, "Ru1–O20": 2.0, "C19–O20": 1.28, "C19–C21": 1.43, "C21–C23": 1.45, "C23–C24": 1.52, "Ru1–O28": 2.01, "C23–O28": 1.41, "C29–C33": 1.51, "Ru1–O34": 2.12, "C33–O34": 1.4, "C33–C35": 1.48, "C35–C37": 1.44, "C37–C38": 1.5, "C37–O42": 1.37}, "bader_charge_e": -3.35, "bader_charges_e": {"Ru1": 0.95, "C2": -0.12, "C5": 0.41, "O6": -1.24, "C7": -0.36, "C9": 0.57, "C10": 0.03, "O14": -1.05, "C15": 0.01, "C19": 0.73, "O20": -1.09, "C21": -0.12, "C23": 0.34, "C24": 0.01, "O28": -1.18, "C29": 0.03, "C33": 0.39, "O34": -1.22, "C35": -0.13, "C37": 0.47, "C38": 0.03, "O42": -1.24}, "work_function_eV": {"clean": 4.91, "with_it": 3.9}, "d_band_centre_of_the_bonded_atoms_when_clean_eV": -0.83, "largest_move_of_a_slab_atom_Å": 0.24, "poses_and_their_eV_above_it_on_the_structures_mesh": [["Ru to 2 Al and 1 Ru; C to 1 Ru (×7); C to 1 Al and 1 Ru (×2); O to 1 Al (×2); O to 1 Al and 1 Ru (×2)", 0.0], ["Ru to 2 Al and 2 Ru; C to 1 Ru (×4); O to 1 Al (×3); O to 1 Ru (×2)", 0.16], ["Ru to 1 Al and 2 Ru; C to 1 Ru (×6); O to 1 Al and 1 Ru (×2); O to 1 Ru; C to 1 Al and 1 Ru; O to 1 Al", 0.18], ["Ru to 1 Al and 2 Ru; C to 1 Ru (×7); O to 1 Al and 1 Ru (×2); O to 1 Ru; O to 1 Al", 0.18], ["Ru to 1 Al and 2 Ru; C to 1 Ru (×7); O to 1 Ru; O to 1 Al (×2); O to 1 Al and 1 Ru", 0.22]], "structure_Å": "Ru1 0.00 0.00 2.19; C2 0.58 -5.77 2.31; H3 0.38 -6.76 2.71; H4 1.40 -5.22 2.79; C5 -0.52 -5.03 1.82; O6 -1.71 -5.67 1.56; C7 -0.56 -3.52 1.82; H8 0.43 -3.11 2.11; C9 -1.63 -2.69 2.36; C10 -2.78 -3.24 3.15; H11 -2.45 -3.38 4.20; H12 -3.62 -2.53 3.15; H13 -3.12 -4.21 2.77; O14 -1.38 -1.41 2.61; C15 3.79 -1.55 3.44; H16 4.76 -1.42 2.93; H17 3.92 -1.34 4.51; H18 3.46 -2.60 3.33; C19 2.75 -0.62 2.87; O20 1.53 -1.03 2.96; C21 3.17 0.66 2.39; H22 4.20 0.88 2.67; C23 2.38 1.84 2.13; C24 2.80 3.10 2.87; H25 3.89 3.24 2.83; H26 2.48 3.00 3.92; H27 2.32 4.00 2.45; O28 0.97 1.76 2.10; C29 -1.90 2.94 3.20; H30 -0.85 3.20 3.02; H31 -2.48 3.86 3.37; H32 -1.96 2.32 4.12; C33 -2.48 2.18 2.03; O34 -1.67 1.14 1.56; C35 -3.93 1.88 2.08; H36 -4.51 2.66 2.58; C37 -4.58 0.59 2.06; C38 -5.81 0.25 2.85; H39 -5.52 -0.25 3.79; H40 -6.45 -0.47 2.28; H41 -6.40 1.15 3.07; O42 -3.85 -0.45 1.56; Al(s) 0.64 2.02 0.13; Al(s) -1.96 0.14 -0.03; Ru(s) 0.51 -0.68 -0.03; Ru(s) 0.71 -5.87 0.10; Al(s) -2.10 -4.93 -0.10; Al(s) 0.63 -3.30 -0.11; Ru(s) -1.77 -2.47 0.11; Ru(s) 3.06 1.03 0.16; Ru(s) -1.94 2.79 0.05; Ru(s) -4.47 1.11 0.03; Al(s) -4.33 -1.62 0.08"}, "run_times": ["a search for a fragment's poses with the learned potential PET-MAD (154 atoms): 3,013 s on 16 vCPUs (Intel Xeon).", "relaxations with a learned potential, and not DFT (154 atoms): 42 s on one shared H100.", "rev-vdW-DF2 relaxation of a slab, 6 runs (112 to 154 atoms): 59 to 1,911 s each on 16 vCPUs (AMD EPYC, AMD EPYC 9755, Intel Xeon).", "rev-vdW-DF2 single point on a slab, with a search for lower electronic states, 3 runs (112 to 154 atoms): 66 to 2,641 s each on 16 vCPUs (AMD EPYC, AMD EPYC 9755, Intel Xeon).", "r²SCAN+rVV10 single point on a slab, with a search for lower electronic states, 2 runs (112 to 154 atoms): 235 to 698 s each on 16 vCPUs (AMD EPYC, AMD EPYC 9755).", "optB88-vdW single point on a slab, with a search for lower electronic states, 2 runs (112 to 154 atoms): 145 to 231 s each on 16 vCPUs (AMD EPYC 9755, Intel Xeon).", "RPBE single point on a slab, with a search for lower electronic states, 2 runs (112 to 154 atoms): 84 to 170 s each on 16 vCPUs (AMD EPYC 9755, Intel Xeon).", "rev-vdW-DF2 force constants of an adsorbate by finite differences in the DFT code, 7 runs (154 atoms): 2,458 to 3,028 s each on 16 vCPUs (AMD EPYC 9755)."]}